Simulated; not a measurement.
{"fragment": "SiClN(C(CH3)(NCH3))(CH3)", "formula": "SiC4H9N2Cl", "face": "MnP-type RhSi(011)", "about": "Part of a network of reactions for the thermal atomic layer deposition of RhSi on itself. The slab was cut from the crystal at rev-vdW-DF2's lattice (a = 5.570, b = 3.107, c = 6.393 Å), and is 7.0 Å thick, with its lowest 50% of atoms held and Si outermost. In rev-vdW-DF2 it had the lowest surface energy of 38 endings of 9 low-index faces that aren't polar, each in its smallest cell, at chemical potentials midway between those of the film's equilibria with its two neighbouring solids. In rev-vdW-DF2's tests of this slab with Cl, CO and an adatom, a finer k-mesh than the energies' moved an energy of adsorption by up to 0.02 eV (1.2%), and more held layers by 0.05 eV (3.8%), where the percentages are of those energies' mean size. The film is taken to be this form of the crystal, though it may grow in another, or be amorphous.", "method": "Plane-wave PAW DFT. rev-vdW-DF2 made the structures and vibrations, from starts that learned potentials proposed, and r²SCAN+rVV10, optB88-vdW and RPBE are single points on those structures. optB88-vdW is close kin to rev-vdW-DF2, so their agreement shows little, and RPBE has no dispersion, so it binds large fragments too weakly. A star marks what is adsorbed. Each fragment is alone in its cell on a clean face, where a film that grows is crowded and rough. Energies are electronic, with no zero-point energy unless they say so. The slab is Rh48Si48, with its lowest 48 atoms held, in a cell of 1.58 nm² by 25 Å, with a dipole correction. Its k-mesh is 2×2 shifted for structures and 2×2 shifted for energies, which are extrapolated from a Gaussian smearing of 0.2 eV. Each energy had a search for lower electronic states. rev-vdW-DF2's also tested for a magnet, and the other methods have spin only where it found one. Free molecules and solids were relaxed in rev-vdW-DF2 too, in cells and meshes of their own, and each method has one cutoff for them and the slab. Atoms count as bonded within 1.22 times the sum of their covalent radii plus 0.1 Å, and hollows of different stacking aren't told apart. Wavenumbers are with the slab held still, so by the reduced mass the stretch of a bond to one of its atoms is too low, by up to about half where that atom is much the lighter.", "search": "The learned potential PET-MAD relaxed 112 starts, which were made by docking it at random sites. It then tried 96 changes to the lowest. Another learned potential relaxed 144 more starts. DFT relaxed 4 of the proposed structures.", "known_errors": ["Against 9 binding energies of H, O and small molecules on Ru, Rh and Ir, derived from measurements, the mean absolute error was 0.33 eV (29% of the mean size) in rev-vdW-DF2, 0.49 (43%) in r²SCAN+rVV10, 0.33 (29%) in optB88-vdW and 0.29 (25%) in RPBE. In rev-vdW-DF2, all of them were too strong. RPBE's error is mostly that of NH₃ and two alkanes, which it binds too weakly or not at all. In rev-vdW-DF2, 7 differences between them of over 0.2 eV (0.61 on average) were 25% off, and 100% had the right sign. So rev-vdW-DF2 missed our pass mark (0.2 eV and 25%, with differences under 50% off and 85% right in sign). Trends between faces are barely tested. No measured case had a halogen, a precursor or a large ligand, or was on Mo or a compound.", "A random 75 early fragments were searched again, about three times as hard and from another seed. In rev-vdW-DF2 that found a state over 0.1 eV lower (3% of a mean formation energy) in 6 of them, by at most 0.8 eV. The larger ones among them had had about 50 to 65 starts on PET-MAD, where later ones have 112."], "first_starts_that_became_something_else_on_PET-MAD": {"[CH3][N]1[C]2([CH3])[N]([CH3])[Si]12[Cl]*": 7, "cyclo[C(CH3)N(CH3)SiClN(CH3)]*": 4, "Me-amd* + SiCl*": 3, "CH3CNCH3* + SiClNCH3*": 3, "others": 6}, "formation_energy_eV": {"reaction": "4 CH4(g) + 2 NH3(g) + SiH4(g) + HCl(g) → SiClN(C(CH3)(NCH3))(CH3)* + 9 H2(g)", "rev-vdW-DF2": 0.58, "r²SCAN+rVV10": 0.93, "optB88-vdW": 0.49, "RPBE": 3.13, "range": "2.64 eV, 206% of their mean size (0.44 eV without RPBE)", "signs": "agree"}, "in_rev-vdW-DF2": {"bonded": "N to 1 Si; Si to 2 Rh", "bonds_to_the_slab_Å": {"N5–Si(s)": [1.87], "Si16–Rh(s)": [2.3, 2.31]}, "own_bonds_Å": {"C1–N5": 1.47, "N5–C6": 1.33, "C6–C7": 1.5, "C6–N11": 1.34, "N11–C12": 1.47, "N11–Si16": 1.83, "Si16–Cl17": 2.12}, "bader_charge_e": 0.21, "bader_charges_e": {"C1": 0.31, "N5": -1.39, "C6": 1.04, "C7": 0.02, "N11": -1.41, "C12": 0.32, "Si16": 1.78, "Cl17": -0.75}, "work_function_eV": {"clean": 4.84, "with_it": 3.79}, "d_band_centre_of_the_bonded_atoms_when_clean_eV": -2.07, "largest_move_of_a_slab_atom_Å": 0.24, "poses_and_their_eV_above_it_on_the_structures_mesh": [["N to 1 Si; Si to 2 Rh", 0.0], ["N to 1 Si; Si to 2 Rh; Cl to 1 Si", 0.24], ["N to 1 Si; Si to 2 Rh and 2 Si; Cl to 1 Si", 0.25]], "structure_Å": "C1 0.00 0.00 2.65; H2 -0.42 -1.02 2.68; H3 0.89 -0.03 2.00; H4 0.32 0.31 3.66; N5 -0.95 0.97 2.08; C6 -1.92 1.48 2.84; C7 -2.33 0.81 4.12; H8 -1.82 -0.14 4.27; H9 -3.41 0.63 4.10; H10 -2.12 1.47 4.99; N11 -2.58 2.58 2.44; C12 -3.77 3.02 3.19; H13 -4.58 2.28 3.09; H14 -3.54 3.19 4.25; H15 -4.12 3.96 2.75; Si16 -1.92 3.83 1.27; Cl17 -1.21 5.19 2.73; Si(s) -0.89 1.12 0.22; Rh(s) -0.70 3.42 -0.63; Rh(s) -3.31 4.44 -0.48"}, "run_times": ["a search for a fragment's poses with the learned potential PET-MAD (113 atoms): 878 s on 16 vCPUs (AMD EPYC).", "relaxations with a learned potential, and not DFT (113 atoms): 24 s on one shared H100.", "rev-vdW-DF2 relaxation of a slab, 5 runs (96 to 113 atoms): 34 to 400 s each on 16 vCPUs (AMD EPYC).", "rev-vdW-DF2 single point on a slab, with a search for lower electronic states, 3 runs (96 to 113 atoms): 30 to 279 s each on 16 vCPUs (AMD EPYC).", "r²SCAN+rVV10 single point on a slab, with a search for lower electronic states, 2 runs (96 to 113 atoms): 138 to 183 s each on 16 vCPUs (AMD EPYC).", "optB88-vdW single point on a slab, with a search for lower electronic states, 2 runs (96 to 113 atoms): 26 to 44 s each on 16 vCPUs (AMD EPYC).", "RPBE single point on a slab, with a search for lower electronic states, 2 runs (96 to 113 atoms): 19 to 95 s each on 16 vCPUs (AMD EPYC, Intel Xeon).", "rev-vdW-DF2 force constants of an adsorbate by finite differences in the DFT code, 3 runs (113 atoms): 761 to 1,779 s each on 16 vCPUs (AMD EPYC, Intel Xeon)."]}